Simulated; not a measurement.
{"formula": "KTaO3", "space_group": "Pm-3m", "property": "the elastic constants, and the bulk, shear and Young's moduli", "method": {"name": "small strains, starting from the crystal as relaxed in PBE+D3", "program": "our DFT code", "run_in": "PBE+D3", "as_run": ["Our DFT code strained the relaxed crystal, in PBE+D3."], "in_general": "The cell is strained slightly along each independent direction, its atoms are relaxed, and the elastic constants are read from the stresses, in the ground state's own method and magnetic order. The moduli are Hill's means for a dense polycrystal at 0 K. They say how a perfect crystal gives at first, and nothing of when it yields or breaks. Our DFT code, VASP or ABINIT gives the forces and stresses, and our own scripts fit the constants to them. Outside our DFT code they also relax the atoms, and they correct VASP's stress for its cutoff."}, "notes": ["Our DFT code strained the relaxed crystal, in PBE+D3."], "values": {"bulk_modulus_in_GPa": 195, "shear_modulus_in_GPa": 127, "Young's_modulus_in_GPa": 312}, "structure": {"cell": {"a": 4.004}, "sites": [["K", "1a", 0, 0, 0], ["Ta", "1b", 0.5, 0.5, 0.5], ["O", "3c", 0, 0.5, 0.5]], "relaxed_in": "PBE+D3", "starting_structure": "a measured one from the Crystallography Open Database"}, "notes_on_the_results": {"notes": ["Elastic constants in GPa (atoms relaxed under strains of about 1%): C₁₁ = 436, C₁₂ = 74.6, C₄₄ = 99.3.", "A polycrystal, by Hill's mean: bulk modulus 195 GPa, shear modulus 127 GPa, Young's modulus 312 GPa, Poisson's ratio 0.23."]}, "run_times": {"this_calculation": ["Our DFT code, PBE+D3 relaxation in a fixed cell for the elastic constants, 2 runs (5 atoms, 7×7×7 k-mesh, 1 step): 2 to 6 s each on 4 vCPUs (Intel Xeon)."]}}